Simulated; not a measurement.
{"material": "MgBr₂ on GaSe, parallel", "series": ["One layer on GaSe, parallel, on a common lattice: the upper layer changes", "MgBr₂ on one layer, parallel, on a common lattice: the lower layer changes"], "method": "Plane-wave PAW DFT in VASP, with static nuclei and a dipole correction, for a free-standing stack. It's relaxed in r²SCAN+rVV10 at 480 eV and 12×12 k-points, and again in each of rev-vdW-DF2, optB86b-vdW and LDA, on that method's own lattice. The layers are strained to one lattice, at which their tensions cancel, so there is no moiré. HSE06-D3(BJ) gives single points on the r²SCAN+rVV10 structures, at 350 eV and 9×9 k-points. Levels are generalised Kohn–Sham ones, on the mesh and the lines of symmetry, or for HSE06 on its mesh and at the main method's edges and valleys. Spin–orbit coupling is left out unless it's named, and starts with spin were tried in r²SCAN+rVV10. Each layer's type of structure is assumed, and it may never have been made in that form. The whole upper layer is shifted along the cell's long diagonal, and at each shift only its mean place in the plane is held. Each stacking keeps its symmetry, which in the hollows is threefold. Barriers and stresses are read from a Fourier series through those energies and slopes. Real bilayers switch by moving their walls, so the barrier gives no coercive field. The FFT grids are set by hand, so that compared runs share them, and VASP warns wherever one is under its accurate size.", "definitions": "In the eclipsed stacking the facing anions lie over each other, and the hollow ones are a third and two thirds of the cell's long diagonal from it. A stacking's letters are its planes' sites from the bottom, with capitals for the anions and a space between layers. Two layers are parallel if the sites run the same way from the first plane of each to its second. The binding energy is against the layers alone on the same lattice, per area of one interface, and a spacing is between the facing planes of atoms. The potential's step is the electrostatic potential in the vacuum above less that below, and so is positive where the dipole points up. An electron's vacuum level is that much higher below than above. The polarisation is the dipole per area, which is ε₀ times the step. The moved electrons are those that cross the middle of a gap as the layers are put together.", "known_errors": ["Against measurements, r²SCAN+rVV10's mean absolute error, as a share of their mean, is 16% for the steps of BN's and four dichalcogenides' parallel stacks of 2 to 6 layers (chiefly Wang et al., arXiv:2108.07659, and Cao et al., arXiv:2407.20303; 14 values, mostly too low; 18% in changes between like cases, with 13 of 16 the right way; mark met); 2.8% for a BN bilayer's steps up to 1.7 GPa (arXiv:2609.30491; 5 values, mostly too high; 13% in changes between like cases, with 10 of 10 the right way; mark met); 6% for the splittings at K between the layers of WSe₂ (2 values; 36% in changes between like cases, with 1 of 1 the right way; mark met); 7% for bilayers' shear modes (10 values, mostly too low; 29% in changes between like cases, with 4 of 4 the right way; mark met); 6% for their breathing modes (7 values, mostly too low; 48% in changes between like cases, with 5 of 5 the right way; mark met); 51% for a shear wall's width in WS₂ (Weston et al., arXiv:1911.12664, who don't define it; 1 value, too high; mark missed); 0.3% for hexagonal layers' lattice constants, against their bulk crystals' (11 values, mostly too high; 2.2% in changes between like cases, with 53 of 53 the right way; mark met); 1.6% for the distances between layers' middles, against their bulk crystals' (13 values, mostly too high; 3.4% in changes between like cases, with 67 of 67 the right way; mark met). The marks are our own, and were set beforehand.", "Barriers and binding energies weren't checked against measurements. In an early sample of these bilayers, the bridge's energy differs from the RPA's by 6% (40 cases, and 30% at worst) in r²SCAN+rVV10, and by 77% (40 cases, mostly above, and 124% at worst) in HSE06-D3(BJ). Neither the RPA nor HSE06-D3(BJ) has its own spacings, on which that energy depends steeply.", "The LDA has no long-range dispersion. Its binding energies in an early sample of bilayers differ from r²SCAN+rVV10's by 34% (144 cases, mostly below, and 50% at worst).", "In an early sample, Quantum ESPRESSO differs from VASP by 7% (47 cases, mostly below, and at worst −9.9 against +1.9 mV) in the step, and 11% (56 cases, mostly below, and 18% at worst) in the bridge's energy. Each such percentage is the sum of the differences' sizes over the sum of the values'. A later case can differ by more than the sample's worst.", "A Janus layer's own step differs between the codes through Quantum ESPRESSO's potentials, which were made for PBE. In one MoSSe layer its step is 11% under VASP's with PseudoDojo's and 5% over with SG15's, while harder potentials move VASP's by under 2%.", "Band edges and gaps weren't checked against measurements. These methods' gaps, HSE06's included, are usually under a free layer's quasiparticle gap."], "layers_from_the_bottom": [{"layer": "GaSe", "structure": "of GaSe's type", "r²SCAN+rVV10": {"own_lattice_constant_A": 3.751, "strain_percent": 0.61, "size_of_its_own_step_V": 0.0}}, {"layer": "MgBr₂", "structure": "octahedral (T)", "r²SCAN+rVV10": {"own_lattice_constant_A": 3.821, "strain_percent": -1.23, "size_of_its_own_step_V": 0.0}}], "symmetry": "The two hollow stackings aren't related by symmetry, so they can differ in energy, and their dipoles needn't be opposite.", "lattice_constant_A": {"r²SCAN+rVV10": 3.774, "rev-vdW-DF2": 3.8, "optB86b-vdW": 3.791, "LDA": 3.723}, "binding_energy_in_the_lower_hollow_meV_per_A2": {"r²SCAN+rVV10": 12.73, "LDA": 7.63}, "stackings": {"first hollow": {"sites": "AbbA BcA", "spacing_A": {"r²SCAN+rVV10": 3.331, "rev-vdW-DF2": 3.289, "optB86b-vdW": 3.283, "LDA": 3.165}, "potential's_step_mV": {"r²SCAN+rVV10": 102.9, "rev-vdW-DF2": 108.3, "optB86b-vdW": 110.3, "LDA": 123.3, "HSE06-D3(BJ)": 89.8}, "upward_force_left_on_the_upper_layer_eV_per_A_per_cell": {"HSE06-D3(BJ)": -0.058}, "electrons_moved_up_1e12_per_cm2": {"r²SCAN+rVV10": [-2.37]}, "shear_mode_of_rigid_layers_per_cm": {"r²SCAN+rVV10": 13.5, "optB86b-vdW": 13.6, "LDA": 13.9}, "breathing_mode_of_rigid_layers_per_cm": {"r²SCAN+rVV10": 27.9, "rev-vdW-DF2": 27.9, "optB86b-vdW": 28.4, "LDA": 28.4}, "gap_eV": {"r²SCAN+rVV10": 2.36, "rev-vdW-DF2": 1.763, "rev-vdW-DF2 with spin–orbit coupling": 1.742, "optB86b-vdW": 1.842, "LDA": 2.006, "HSE06": 2.789}, "valence_and_conduction_edges_against_the_vacuum_above_eV": {"r²SCAN+rVV10": [-5.898, -3.538], "rev-vdW-DF2": [-5.844, -4.08], "rev-vdW-DF2 with spin–orbit coupling": [-5.818, -4.076], "optB86b-vdW": [-5.81, -3.968], "LDA": [-5.819, -3.813], "HSE06": [-6.172, -3.383]}, "their_places": {"r²SCAN+rVV10": ["0.21 of the way from Γ to K, with 97% and 3% on the layers from the bottom", "Γ, with 98% and 2% on the layers from the bottom"], "rev-vdW-DF2 with spin–orbit coupling": ["0.21 of the way from Γ to K, with 96% and 4% on the layers from the bottom", "Γ, with 97% and 3% on the layers from the bottom"], "HSE06": ["0.21 of the way from Γ to K, with 97% and 3% on the layers from the bottom", "Γ, with 98% and 2% on the layers from the bottom"]}}, "second hollow": {"sites": "AbbA CaB", "energy_over_the_first_hollow_meV_per_cell": {"r²SCAN+rVV10": 1.32, "rev-vdW-DF2": 0.47, "optB86b-vdW": 0.44, "LDA": 1.76, "HSE06-D3(BJ)": 0.06}, "spacing_A": {"r²SCAN+rVV10": 3.331, "rev-vdW-DF2": 3.275, "optB86b-vdW": 3.268, "LDA": 3.158}, "potential's_step_mV": {"r²SCAN+rVV10": 108.8, "rev-vdW-DF2": 125.7, "optB86b-vdW": 128.0, "LDA": 143.8, "HSE06-D3(BJ)": 94.9}, "upward_force_left_on_the_upper_layer_eV_per_A_per_cell": {"HSE06-D3(BJ)": -0.06}, "electrons_moved_up_1e12_per_cm2": {"r²SCAN+rVV10": [-2.72]}, "shear_mode_of_rigid_layers_per_cm": {"r²SCAN+rVV10": 13.3, "optB86b-vdW": 13.8, "LDA": 13.9}, "breathing_mode_of_rigid_layers_per_cm": {"r²SCAN+rVV10": 27.1, "rev-vdW-DF2": 27.5, "optB86b-vdW": 28.0, "LDA": 27.4}, "gap_eV": {"r²SCAN+rVV10": 2.354, "rev-vdW-DF2": 1.756, "rev-vdW-DF2 with spin–orbit coupling": 1.734, "optB86b-vdW": 1.834, "LDA": 1.997, "HSE06": 2.785}, "valence_and_conduction_edges_against_the_vacuum_above_eV": {"r²SCAN+rVV10": [-5.891, -3.538], "rev-vdW-DF2": [-5.824, -4.069], "rev-vdW-DF2 with spin–orbit coupling": [-5.798, -4.064], "optB86b-vdW": [-5.791, -3.957], "LDA": [-5.796, -3.799], "HSE06": [-6.167, -3.382]}, "their_places": {"r²SCAN+rVV10": ["0.21 of the way from Γ to K, with 97% and 3% on the layers from the bottom", "Γ, with 98% and 2% on the layers from the bottom"], "rev-vdW-DF2 with spin–orbit coupling": ["0.21 of the way from Γ to K, with 96% and 4% on the layers from the bottom", "Γ, with 97% and 3% on the layers from the bottom"], "HSE06": ["0.21 of the way from Γ to K, with 97% and 3% on the layers from the bottom", "Γ, with 98% and 2% on the layers from the bottom"]}}, "bridge": {"sites": "midway between the hollows", "energy_over_the_first_hollow_meV_per_cell": {"r²SCAN+rVV10": 11.99, "LDA": 11.86, "HSE06-D3(BJ)": 16.08}, "spacing_A": {"r²SCAN+rVV10": 3.439, "LDA": 3.285}, "potential's_step_mV": {"r²SCAN+rVV10": 90.1, "LDA": 112.1, "HSE06-D3(BJ)": 78.6}, "upward_force_left_on_the_upper_layer_eV_per_A_per_cell": {"HSE06-D3(BJ)": -0.059}}, "eclipsed": {"sites": "AbbA AbC", "energy_over_the_first_hollow_meV_per_cell": {"r²SCAN+rVV10": 55.82, "LDA": 45.56, "HSE06-D3(BJ)": 80.01}, "spacing_A": {"r²SCAN+rVV10": 3.933, "rev-vdW-DF2": 3.861, "optB86b-vdW": 3.85, "LDA": 3.8}, "potential's_step_mV": {"r²SCAN+rVV10": 33.2, "rev-vdW-DF2": 46.5, "optB86b-vdW": 49.8, "LDA": 38.9, "HSE06-D3(BJ)": 31.5}, "upward_force_left_on_the_upper_layer_eV_per_A_per_cell": {"HSE06-D3(BJ)": -0.057}}}, "sliding_between_the_hollows": {"change_in_the_step_from_the_first_to_the_second_mV": {"r²SCAN+rVV10": 5.8, "rev-vdW-DF2": 17.5, "optB86b-vdW": 17.7, "LDA": 20.5, "HSE06-D3(BJ)": 5.0}, "half_the_change_in_polarisation_pC_per_m": {"r²SCAN+rVV10": 0.026, "rev-vdW-DF2": 0.077, "optB86b-vdW": 0.078, "LDA": 0.091, "HSE06-D3(BJ)": 0.022}, "methods_agree_on_that_change's_sign": "yes", "methods_agree_on_the_lower_hollow": "too small to tell in some", "barrier_from_the_lower_hollow_meV_per_cell": {"r²SCAN+rVV10": 12.0, "LDA": 11.9}, "barrier_from_the_lower_hollow_meV_per_A2": {"r²SCAN+rVV10": 0.973, "LDA": 0.991}, "barrier_from_the_higher_hollow_meV_per_cell": {"r²SCAN+rVV10": 10.68, "LDA": 10.14}, "largest_shear_stress_out_of_the_lower_hollow_MPa": {"r²SCAN+rVV10": 223.0, "LDA": 225.0}}, "r²SCAN+rVV10_along_the_long_diagonal": {"shift_from_the_eclipsed_stacking_A": [0.0, 1.089, 2.179, 2.723, 3.268, 3.813, 4.357, 5.447], "energy_meV_per_cell": [55.82, 34.85, 0.0, 6.58, 11.99, 7.64, 1.32, 35.34], "spacing_A": [3.933, 3.68, 3.331, 3.391, 3.439, 3.392, 3.331, 3.684], "potential's_step_mV": [33.2, 58.2, 102.9, 95.6, 90.1, 98.5, 108.8, 58.5]}, "r²SCAN+rVV10_structure_in_the_first_hollow": {"cell_A": [[3.2681, -1.8868, 0.0], [3.2681, 1.8868, 0.0], [0.0, 0.0, 25.0]], "fractional_positions": {"Se": "0.0000 0.0000 0.2786; 0.0000 0.0000 0.4681", "Ga": "0.3333 0.3333 0.3247; 0.3333 0.3333 0.4220", "Br": "0.3333 0.3333 0.6014; 0.0000 0.0000 0.7227", "Mg": "0.6667 0.6667 0.6620"}}, "run_times": ["r²SCAN+rVV10 relaxation in VASP, 10 runs (3 to 4 atoms): 56 to 407 s each on 8 vCPUs (AMD EPYC).", "r²SCAN+rVV10 relaxation in VASP, 10 runs (4 to 7 atoms): 359 to 1,054 s each on 16 vCPUs (AMD EPYC, Intel Xeon).", "r²SCAN+rVV10 single point and bands in VASP, 2 runs (7 atoms): 197 to 325 s each on 32 vCPUs (AMD EPYC, Intel Xeon).", "r²SCAN+rVV10 single points in VASP, 2 runs (7 atoms): 461 to 697 s each on 16 vCPUs (AMD EPYC, Intel Xeon).", "rev-vdW-DF2 relaxation in VASP, 13 runs (3 to 7 atoms): 43 to 433 s each on 8 vCPUs (AMD EPYC, Intel Xeon).", "rev-vdW-DF2 relaxation in VASP, 5 runs (7 atoms): 238 to 429 s each on 16 vCPUs (AMD EPYC, Intel Xeon).", "rev-vdW-DF2 single point and bands in VASP, 2 runs (7 atoms): 164 to 241 s each on 16 vCPUs (AMD EPYC).", "rev-vdW-DF2 single point and bands with spin–orbit coupling in VASP, 2 runs (7 atoms): 592 to 851 s each on 32 vCPUs (AMD EPYC, Intel Xeon).", "rev-vdW-DF2 single points in VASP, 2 runs (7 atoms): 428 to 468 s each on 8 vCPUs (AMD EPYC, Intel Xeon).", "optB86b-vdW relaxation in VASP, 13 runs (3 to 7 atoms): 30 to 351 s each on 8 vCPUs (AMD EPYC, Intel Xeon).", "optB86b-vdW relaxation in VASP, 5 runs (7 atoms): 311 to 412 s each on 16 vCPUs (AMD EPYC).", "optB86b-vdW single point and bands in VASP, 2 runs (7 atoms): 93 to 153 s each on 16 vCPUs (AMD EPYC).", "optB86b-vdW single points in VASP, 2 runs (7 atoms): 537 to 724 s each on 8 vCPUs (AMD EPYC).", "LDA relaxation in VASP, 13 runs (3 to 7 atoms): 27 to 241 s each on 8 vCPUs (AMD EPYC, Intel Xeon).", "LDA relaxation in VASP, 5 runs (7 atoms): 203 to 333 s each on 16 vCPUs (AMD EPYC, Intel Xeon).", "LDA single point and bands in VASP, 2 runs (7 atoms): 95 to 142 s each on 16 vCPUs (AMD EPYC, Intel Xeon).", "LDA single points in VASP, 2 runs (7 atoms): 382 to 383 s each on 8 vCPUs (AMD EPYC).", "HSE06-D3(BJ) single point in VASP, 4 runs (7 atoms): 1,334 to 2,172 s each on 32 vCPUs (AMD EPYC, Intel Xeon).", "r²SCAN+rVV10 single points with spin in VASP, 2 runs (7 atoms): 662 to 817 s each on 16 vCPUs (AMD EPYC, Intel Xeon).", "r²SCAN+rVV10 single points of the layers, together and alone, in VASP, 2 runs (7 atoms): 320 to 333 s each on 16 vCPUs (AMD EPYC).", "r²SCAN+rVV10 relaxation in VASP (7 atoms): 548 s on 32 vCPUs (AMD EPYC)."]}